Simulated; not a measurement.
{"formula": "ZnAlON", "space_group": "Pmc2_1", "property": "piezoelectric response", "method": {"name": "r²SCAN, from the Berry phases and stresses of strained cells, the Born charges and the vibrations at Γ, at 0 K", "program": "dft", "known_error": "In our tests of r²SCAN on three crystals like wurtzite, d₃₃ was 2 to 20% from the measured one, and a soft crystal's coefficients, or those whose electrons' and atoms' parts largely cancel, can be much further off."}, "notes": ["The coefficients are the independent ones of one domain, in Voigt's notation, with x along a and y in the plane of a and b. e is for a held strain, and d for a free crystal.", "The remaining notes are on the crystal's structure and ground state.", "The gap of an oxide of Zn, Cd, In or tetravalent Sn in r²SCAN is often half the real one."], "values": {"largest_longitudinal_e_C_per_m2": 1.43, "largest_longitudinal_d_pC_per_N": 6.3, "largest_shear_d_pC_per_N": 8.5, "size_of_hydrostatic_d_pC_per_N": 1.6, "largest_longitudinal_g_mV_m_per_N": 72.4, "largest_thickness_coupling_k2_percent": 8.0, "largest_shear_thickness_coupling_k2_percent": 7.3, "largest_clamped_film_e31f_C_per_m2": 1.01, "largest_harvesting_figure_GPa": 13.6, "e_C_per_m2": {"e15": -0.13, "e24": -0.52, "e31": -0.31, "e32": -0.25, "e33": 1.43}, "d_pC_per_N": {"d15": -1.8, "d24": -6.7, "d31": -1.9, "d32": -2.8, "d33": 6.3}, "elastic_constants_GPa": {"C11": 309, "C12": 118, "C13": 96.4, "C22": 275, "C23": 117, "C33": 307, "C44": 77.2, "C55": 70.1, "C66": 67.8}}, "structure": {"cell": {"a": 3.146, "b": 5.514, "c": 5.084}, "sites": [["Zn", "2a", 0, 0.1504, 0], ["Al", "2b", 0.5, 0.3352, 0.4872], ["O", "2b", 0.5, 0.3609, 0.8456], ["N", "2a", 0, 0.1899, 0.3849]], "relaxed_in": "r²SCAN", "starting_structure": "a calculated one from the Open Quantum Materials Database"}, "ground_state": {"method": "r²SCAN", "program": "dft", "energy_above_hull_meV_per_atom": 0, "magnetic_order": "none"}, "notes_on_the_results": {"notes": ["The longitudinal e is largest in size along c, at +1.43 C/m². Of that, −0.56 comes from the electrons with the atoms held, and +1.99 from the atoms' shifts, to which the vibration at 547 cm⁻¹ (69% N and 19% Al, by kinetic energy) gives +1.01.", "A plate's most nearly longitudinal thickness vibration has a coupling k² of up to 8.0%, with the plate's normal along c. Along it, the static permittivity with the cell held is 8.7, and the stiffness against stretching is 307 GPa. A shear thickness vibration's k² is up to 7.3%, with the normal along (x, y, z) = (0.00, 0.55, 0.84). Its motion is along (x, y, z) = (0.00, 0.88, −0.48), with an e of 0.72 C/m² in size and a stiffness at zero field of 84.9 GPa. The static permittivity along that normal is 8.6.", "In a film that its substrate holds in the plane, the transverse coefficient e₃₁,f, which is the charge on its faces for a stretch in the plane, is up to 1.01 C/m² in size, with the film's normal along (x, y, z) = (0.00, 0.87, 0.49). With that normal, e₃₁,f is +1.01 C/m² for a stretch along (x, y, z) = (0.00, −0.49, 0.87), against −0.01 for one across that. Of the +1.01, −0.57 comes from the electrons with the atoms held, and +1.58 from the atoms' shifts. The harvesting figure e₃₁,f²/ε is up to 13.6 GPa, with the normal along (x, y, z) = (0.00, 0.88, 0.48), where the film's relative permittivity is 8.5.", "In size, the largest longitudinal d is 6.3 pC/N, along c. The largest voltage coefficient g of a plate with electrodes on its faces, which is d over the free crystal's permittivity, both along its normal, is 72.4 mV m/N, along c. The largest shear coefficient of any cut is 8.5 pC/N in size, with the field along (x, y, z) = (0.00, 0.51, 0.86), and the shear in a plane that contains the field. The hydrostatic coefficient, which is the polarisation that an equal pressure on all sides gives, is 1.6 pC/N in size. For a field along the polar axis, in whichever sense gives the larger result, the least of the three principal strain coefficients is −2.8 pC/N."]}, "run_times": {"this_property": ["r²SCAN DFPT Γ-point phonons, permittivity and Born charges with their ground state (8 atoms, 168 k-points, further k-points of its own for the field's response): 18 s on 16 vCPUs (AMD EPYC).", "r²SCAN single point with Berry-phase polarisation, 7 runs (8 atoms, 200 k-points): 8 to 20 s each on 4 vCPUs (AMD EPYC), summing to 95 s.", "Together these used 11 vCPU-minutes."]}}